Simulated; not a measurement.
{"formula": "Hg2Tl7", "space_group": "P-3m1", "property": "plasma frequency and Fermi velocity", "method": {"name": "r²SCAN", "program": "The DFT code and BoltzTraP2 26.3.1", "known_error": "In our tests on 28 metals, its plasma frequencies missed the measured ones by 13% in the median and were mostly too high, most of all in the magnets Fe and FeSn, at 1.7 and 2.6 times the measured."}, "notes": ["BoltzTraP2 interpolated the bands from 4968 irreducible k-points. The sums over the Fermi surface are at 300 K, without spin–orbit coupling. The plasma frequency is Drude's, unscreened. All electrons are taken to have one mean free path λ, which isn't calculated. Correlations that make electrons heavier are left out."], "structure": {"cell": {"a": 5.515, "c": 10.035}, "sites": [["Hg", "2d", "1/3", "2/3", 0.164], ["Tl", "1a", 0, 0, 0], ["Tl", "2c", 0, 0, 0.3318], ["Tl", "2d", "1/3", "2/3", 0.4838], ["Tl", "2d", "1/3", "2/3", 0.8356]], "relaxed_in": "r²SCAN", "starting_structure": "a calculated one from the Alexandria database"}, "values": {"plasma_frequency_eV": 5.61, "rms_fermi_velocity_1e5_m_per_s": 9.35, "resistivity_times_mean_free_path_1e-16_ohm_m2": 15.4, "lowest_plasma_frequency_eV": 5.48, "highest_plasma_frequency_eV": 5.67, "resistivity_times_mean_free_path_along_best_axis_1e-16_ohm_m2": 15.1, "resistivity_times_mean_free_path_along_worst_axis_1e-16_ohm_m2": 16.2}, "ground_state": {"method": "r²SCAN", "program": "dft", "energy_above_hull_meV_per_atom": 6, "magnetic_order": "none"}, "notes_on_the_results": {"notes": ["The plasma frequency is 5.67 eV in the ab plane and 5.48 along c, with a root mean square of 5.61. On their own k-mesh, these sums have 0.41 states per eV and atom at the Fermi level.", "The resistivity times λ is 15.1 × 10⁻¹⁶ Ω m² in the ab plane and 16.2 along c, with a harmonic mean of 15.4."]}, "run_times": {"this_property": ["r²SCAN single point with band energies (9 atoms, 196 k-points, bands at 44 k-points): 15 s on 4 vCPUs (Intel Xeon).", "r²SCAN single point with band energies, 11 runs (9 atoms, 196 k-points): from 8 s (bands at 320 k-points) to 2.4 min (bands at 2,484 k-points) on 16 vCPUs, summing to 5.9 min.", "BoltzTraP2, band interpolation and Boltzmann transport, 5 runs (9 atoms): from 11 s (7 bands, 101 irreducible k-points) to 40 s (7 bands, 1,748 irreducible k-points) on 4 vCPUs (AMD EPYC), summing to 1.9 min.", "BoltzTraP2, band interpolation and Boltzmann transport (9 atoms, 7 bands, 4,968 irreducible k-points): 2.0 min on 32 vCPUs (AMD EPYC).", "Together these used 2.8 vCPU-hours."]}}